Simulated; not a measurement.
{"formula": "HfTi2Fe3", "space_group": "P4/mmm", "property": "electric field gradients and quadrupole couplings", "method": {"name": "r²SCAN", "program": "dft", "known_error": "In our tests on 74 crystals, none a known magnet or with a U, 83 quadrupole couplings lay typically 10% from the measured ones, but small ones can be far off, and in four salts with nearly degenerate d orbitals Fe's Mössbauer splittings were mostly 1.6 to 3 times too large."}, "notes": ["The gradients are for atoms at rest. Vzz is the tensor's principal value of largest size. A coupling is the size of eQVzz/h, for the isotope's tabulated quadrupole moment Q (Stone, IAEA, INDC(NDS)-0833, 2021). A site's number counts its element's sites in the structure's order.", "Spin–orbit coupling is left out, which can move the gradients at and beside Hf. In our tests it moved some heavy elements' by next to nothing, and Bi's in Bi₂Se₃ by over half.", "The gradients are those of the magnetic state, whose order, uneven filling of the orbitals or slight distortion can give a site a gradient or an asymmetry that the structure's symmetry forbids. Where it makes a site's atoms differ, the largest is given. An NQR line leaves out the hyperfine field of that order, which would split it.", "The remaining notes are on the crystal's structure and ground state.", "r²SCAN puts the magnetic metals Cr, Fe and Co too low in energy beside many of their compounds, so one that has been made can seem unstable, most of all where that element is among its competing phases.", "r²SCAN can give a metal moments that are too large, or that the real one lacks, and can choose the wrong order."], "caution": "Some of these results are doubtful; see the notes after them.", "values": {"sites": {"Hf": {"Vzz_1e21_V_per_m2": -2.36, "asymmetry": 0.0, "isotope": "177Hf", "quadrupole_coupling_size_MHz": 192, "highest_NQR_line_MHz": 41.2}, "Ti": {"Vzz_1e21_V_per_m2": 0.12, "asymmetry": 0.0, "Vzz_axis": "along c", "isotope": "49Ti", "quadrupole_coupling_size_MHz": 0.703, "highest_NQR_line_MHz": 0.151}, "Fe1": {"Vzz_1e21_V_per_m2": -0.88, "asymmetry": 0.0}, "Fe2": {"Vzz_1e21_V_per_m2": 0.42, "asymmetry": 0.0}}}, "structure": {"cell": {"a": 3.012, "c": 9.006}, "sites": [["Hf", "1a", 0, 0, 0], ["Ti", "2g", 0, 0, 0.3387], ["Fe", "1d", 0.5, 0.5, 0.5], ["Fe", "2h", 0.5, 0.5, 0.1782]], "relaxed_in": "r²SCAN", "starting_structure": "a calculated one from the Alexandria database"}, "ground_state": {"method": "r²SCAN", "program": "dft", "energy_above_hull_meV_per_atom": 54, "magnetic_order": "antiferromagnetic", "kind_of_order_is_decided_in_this_method": false}, "notes_on_the_results": {"notes": ["At Hf, Fe1 and Fe2, a coarser mesh of k-points may change the gradient by up to a quarter, or by 0.04 × 10²¹ V/m² where it is small.", "The remaining notes are on the crystal's structure and ground state.", "The magnetic order is undecided, since the lowest states are too close to rank with confidence."]}, "run_times": {"this_property": ["r²SCAN single point with electric field gradients, 4 runs (12 atoms, spin-polarised): from 64 s (512 k-points) to 2.1 min (1,156 k-points) on 16 vCPUs (AMD EPYC), summing to 6.6 min."]}}